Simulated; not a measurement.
{"formula": "Ni3CdN", "space_group": "Pm-3m", "property": "surface energy and work function", "of": {"face": "(1 1 1)", "termination": "half a plane of N, with Ni3Cd at 1.10 Å beneath it as cut"}, "method": {"name": "r²SCAN on a slab", "program": "dft", "known_error": "In our r²SCAN tests, work functions were 0.2 eV too low on average and up to 0.7 (37 faces of 16 crystals), and five elements' mean surface energies within 21% of measurement; compounds' are untested."}, "notes": ["The slab has no spin, so any moment that Ni would take up at the face is left out.", "The surface stress is rough: in our test on one face of a metal, it went from 0.8 to 1.9 N/m with the mesh and the thickness.", "The cut leaves half of one plane on each side, and a face that ends in a whole plane can have very different values.", "The cut breaks 23.8 Ni–Cd (2.70 Å), 23.8 Ni–Ni (2.70 Å) and 11.9 Ni–N (1.91 Å) bonds per nm², for the two new faces together.", "The slab is bare and stoichiometric. A learned potential (PET-OMat) chose its cut and starting positions, from which r²SCAN relaxed it. A reconstruction may have been missed, and no other thickness was tried."], "structure": {"cell": {"a": 3.817}, "sites": [["Ni", "3c", 0, 0.5, 0.5], ["Cd", "1a", 0, 0, 0], ["N", "1b", 0.5, 0.5, 0.5]], "relaxed_in": "r²SCAN", "starting_structure": "a measured one from the Crystallography Open Database", "slab": {"atoms": 60, "thickness_A": 13.2, "surface_cell": {"a": 5.4, "b": 9.35, "gamma": 90.0}}}, "values": {"surface_energy_J_per_m2": 1.65, "work_function_eV": 4.93, "tensile_surface_stress_averaged_over_directions_N_per_m": 2.0, "outer_atoms_move_out_from_slab_middle_A": {"N": -0.49}}, "ground_state": {"method": "r²SCAN", "program": "dft", "energy_above_hull_meV_per_atom": 0, "magnetic_order": "none"}, "notes_on_the_results": {"notes": ["Another cut of this face gives 1.67 J/m², as the mean of its two sides."]}, "run_times": {"this_property": ["The learned potential PET-OMat, first guess at the structure, which DFT may not use (5 atoms): 9 s on 4 vCPUs (AMD EPYC).", "The learned potential PET-OMat, screening and relaxations of candidate slabs, 3 runs (at most 112 atoms): from 36 s (1 face) to 2.0 min (7 faces) on 16 vCPUs, summing to 3.9 min.", "r²SCAN relaxation in a fixed cell (20 atoms, 100 k-points, cell with vacuum, 5 steps): 2.8 min on 4 vCPUs (AMD EPYC 7R43).", "r²SCAN single point, 3 runs: from 22 s (5 atoms, 3,825 k-points) to 2.2 min (20 atoms, 225 k-points, cell with vacuum) on 4 vCPUs (Intel Xeon), summing to 4.5 min.", "r²SCAN relaxation in a fixed cell, 4 runs (cell with vacuum): from 26 s (30 atoms, 49 k-points, 5 steps) to 2.1 min (60 atoms, 28 k-points, 8 steps) on 16 vCPUs (AMD EPYC), summing to 4.5 min.", "r²SCAN single point, 5 runs: from 28 s (30 atoms, 121 k-points, cell with vacuum) to 2.2 min (60 atoms, 88 k-points, cell with vacuum) on 16 vCPUs (AMD EPYC), summing to 5.4 min.", "r²SCAN single point, 2 runs (5 atoms): 47 s (3,630 k-points) and 50 s (4,125 k-points) on 4 vCPUs (AMD EPYC).", "Together these used 4.3 vCPU-hours.", "These runs were for 5 cuts of its faces together."]}}